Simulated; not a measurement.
{"step": "SiCH3* → CH3* + Si*", "covered_by": "N*, 8 in the cell, or 6.8 a nm²", "face": "CoSi(100)", "about": "Part of a network of reactions for the thermal atomic layer deposition of CoSi on itself. The slab was cut from the crystal at rev-vdW-DF2's lattice (a = 4.419 Å), and is 7.5 Å thick, with its lowest 50% of atoms held and Co and Si outermost. In rev-vdW-DF2 it had the lowest surface energy, by only 1 to 3%, of 29 endings of 6 low-index faces that aren't polar, each in its smallest cell, at chemical potentials midway between those of the film's equilibria with its two neighbouring solids. In rev-vdW-DF2's tests of this slab with Cl, CO and an adatom, a finer k-mesh than the energies' moved an energy of adsorption by up to 0.008 eV (0.5%), a wider cell (where the site was the same) by 0.005 eV (0.3%), and more held layers by 0.01 eV (0.7%), where the percentages are of those energies' mean size. The clean slab has no moment in rev-vdW-DF2, but r²SCAN+rVV10 has a magnetic state that is 20 meV an atom lower, which isn't used.", "method": "Plane-wave PAW DFT in our DFT code. rev-vdW-DF2 made the structures and vibrations, from starts that learned potentials proposed, and r²SCAN+rVV10, optB88-vdW and RPBE are single points on those structures. optB88-vdW is close kin to rev-vdW-DF2, so their agreement shows little. RPBE has no dispersion, so it binds large fragments too weakly, to the slab and to each other. A star marks what is adsorbed. Energies are electronic, with no zero-point energy unless they say so. PET-MAD ran with D3 dispersion. The slab is Co48Si48, with its lowest 48 atoms held, in a cell of 1.17 nm² by 25 Å, with a dipole correction. Its k-mesh is 2×2 shifted for structures and 3×3 for energies, which are extrapolated from a Gaussian smearing of 0.2 eV. Each energy had a search for lower electronic states. rev-vdW-DF2's also tested for a magnet, and the other methods have spin only where it found one. In a bond or a structure the slab's atoms are marked (s) and the layer's (l), and z is from the slab's highest atom under the layer alone. Atoms count as bonded within 1.22 times the sum of their covalent radii plus 0.1 Å, and hollows of different stacking aren't told apart. Wavenumbers are with the slab held still, so by the reduced mass the stretch of a bond to one of its atoms is too low, by up to about half where that atom is much the lighter. The layer is held still too, so the stretch of a heavy atom's bond to one of its light atoms can be several times too low. The layer's copies are spectators, and whatever the equation names is added to them. Every structure has that same count, which stay whole on the slab but are arranged anew, and its energy is taken against the layer alone, as its own search arranged it, which needn't be the lowest way. What is added can squeeze the spectators into the rest of a small cell, which can cost more than on a wide face at this coverage. Only a metal atom that is added, bare or in a complex, may bond to spectators, and not if one of its ligands is their like. Any other bond to one counts as another species, and so as another step. Whether such a layer would form, or last at a process's temperature, isn't tested here. Each reactant and product is at its lowest found, in a cell of its own with the whole layer.", "the_layer_alone_in_rev-vdW-DF2": {"copies_by_their_bonds": {"N to 2 Co and 2 Si": 5, "N to 1 Co and 2 Si": 3}, "it_rebuilds_the_face": "It moves atoms of the slab by up to about 1.4 Å."}, "search": "The learned potential PET-MAD began 18 scans and 40 guesses with the bonds half made, tried tops in 112 further arrangements of the spectators, and refined the lowest. DFT tried 2 of its lowest paths, and a lower one may exist. Moves between sites, of the spectators too, are taken to be faster than the step.", "known_errors": ["Against 15 barriers of small molecules on Ru, Rh, Ir and NiAl, derived from measurements (three are those of functionals that match molecular beams, one of them RPBE), the mean absolute error was 0.41 eV (46% of the mean size) in rev-vdW-DF2, 0.50 (55%) in r²SCAN+rVV10, 0.35 (39%) in optB88-vdW and 0.16 (18%) in RPBE. On average rev-vdW-DF2 put the 7 from the gas 0.56 eV (77%) too low, the 5 splittings on the surface 0.29 eV (31%) too low and the 3 recombinations 0.28 eV (22%) too high. In rev-vdW-DF2, 29 differences between them of over 0.2 eV (0.87 on average) were 58% off, and 86% had the right sign. So rev-vdW-DF2 missed our pass mark (0.2 eV and 25%, with differences under 50% off and 85% right in sign). RPBE met it. Trends between faces are barely tested. No measured case had a halogen, a precursor or a large ligand, or was on Mo or a silicide.", "That check is of clean faces. Among spectators only two values were checked, water's binding among O on Ru and CO's barrier to burning among O on Rh (with 0.44 of a layer, against the measured 0.5), and the mean absolute error was 0.18 eV (20% of the mean size) in rev-vdW-DF2, 0.33 (37%) in r²SCAN+rVV10, 0.18 (21%) in optB88-vdW and 0.27 (30%) in RPBE. These are too few for a pass.", "A lower arrangement may exist. A fragment that is no step's reactant has seldom had such a start.", "Of 161 random states and tops on covered faces, a search twice as long from another seed found one lower by over 0.1 eV for 29 (18%), by 1.12 eV at most, and only a higher one for 25. It found one for 1 of the 2 that had none.", "In 14 random cases with no spin in the narrower cells, VASP's r²SCAN+rVV10 gave the saddles' heights over their two ends within 0.008 eV of this program's on average (1.0% of their mean size), and 0.04 eV at worst."], "outcome": "The top is a saddle that was converged on DFT's forces, with a negative curvature along its mode. DFT relaxations from its two sides gave the structures before and after it. Those could stop at 0.05 eV/Å, so either may be a shelf and no true minimum.", "top_above_the_reactants_eV": {"covered": {"rev-vdW-DF2": 1.09, "r²SCAN+rVV10": 1.25, "optB88-vdW": 1.09, "RPBE": 1.14, "range": "0.16 eV, 14% of their mean size (0.16 eV without RPBE)"}, "clean": {"rev-vdW-DF2": 0.9, "r²SCAN+rVV10": 1.08, "optB88-vdW": 0.88, "RPBE": 1.01}}, "top_above_the_products_eV": {"covered": {"r²SCAN+rVV10": 1.11, "optB88-vdW": 1.78, "RPBE": 1.55}, "clean": {"rev-vdW-DF2": 0.71, "r²SCAN+rVV10": 0.85, "optB88-vdW": 0.68, "RPBE": 0.68}}, "reaction_energy_eV": {"covered": {"r²SCAN+rVV10": 0.14, "optB88-vdW": -0.69, "RPBE": -0.41, "signs": "differ"}, "clean": {"rev-vdW-DF2": 0.19, "r²SCAN+rVV10": 0.23, "optB88-vdW": 0.2, "RPBE": 0.33}}, "rise_of_the_top_from_the_clean_face_eV": {"rev-vdW-DF2": 0.06, "r²SCAN+rVV10": 0.05, "optB88-vdW": 0.07, "RPBE": 0.0, "range": "0.07 eV, of values near zero (0.02 eV without RPBE)", "signs": "too near zero to tell"}, "rates": {"about": "By transition-state theory, at kT/h over the highest in free energy of the top and the two sides, with no tunnelling, diffusion or count of equivalent paths. Where two fragments meet, a constant is per site, and is to be multiplied by both coverages. The adsorbate's atoms vibrate harmonically on a rigid slab, with imaginary modes and those under 50 cm⁻¹ raised to that, which understates the entropy of what is loosely bound. They leave out the layer's own vibrations and the entropy of its arrangements.", "°C": [200, 300, 400], "forward": {"rev-vdW-DF2_zero_point_change_to_the_top_eV": -0.05, "rev-vdW-DF2_prefactor_over_the_top_at_300_°C_per_s": "2.6e+12", "log10_rate_constant_per_s": {"rev-vdW-DF2": [1.3, 3.2, 4.6], "r²SCAN+rVV10": [-0.4, 1.9, 3.5], "optB88-vdW": [1.3, 3.3, 4.7], "RPBE": [0.8, 2.8, 4.3], "range": [1.7, 1.4, 1.2], "range_without_RPBE": [1.7, 1.4, 1.2]}}, "backward": {"rev-vdW-DF2_zero_point_change_to_the_top_eV": -0.05, "rev-vdW-DF2_prefactor_over_the_top_at_300_°C_per_s": "3.9e+12", "log10_rate_constant_per_s": {"rev-vdW-DF2": [-2.6, 0.1, 2.0], "r²SCAN+rVV10": [1.3, 3.3, 4.7], "optB88-vdW": [-5.8, -2.6, -0.3], "RPBE": [-3.4, -0.6, 1.4], "range": [7.1, 5.9, 5.0], "range_without_RPBE": [7.1, 5.9, 5.0]}}}, "in_rev-vdW-DF2": {"apart": {"SiCH3*": "Si to 3 Co and 2 Si", "CH3*": "C to 1 Si", "Si*": "Si to 2 Co and 2 Si"}, "along_the_path": {"before": {"eV_against_the_top_on_the_structures_mesh": -1.09, "parting_C1–Si5_Å": 1.88, "bonded": "Si to 3 Co and 2 Si"}, "top": {"eV_against_the_top_on_the_structures_mesh": 0.0, "parting_C1–Si5_Å": 2.23, "bonded": "C to 1 Si; Si to 3 Co and 2 Si"}, "after": {"eV_against_the_top_on_the_structures_mesh": -0.87, "parting_C1–Si5_Å": 3.38, "bonded": "C to 1 Si; Si to 3 Co and 2 Si"}}, "at_the_top": {"bonds_to_the_slab_Å": {"C1–Si(s)": [2.24], "Si5–Co(s)": [2.37, 2.4, 2.49], "Si5–Si(s)": [2.44, 2.5]}, "own_bonds_Å": {"C1–H2": 1.1, "C1–H3": 1.11, "C1–H4": 1.1, "C1–Si5": 2.23}, "bader_charge_e": 0.07, "bader_charges_e": {"C1": -0.63, "H2": 0.06, "H3": 0.06, "H4": 0.04, "Si5": 0.54}, "work_function_eV": {"the_layer_alone": 5.34, "with_it": 4.98}, "wavenumbers_cm-1": "279i 114 131 166 214 292 347 567 694 1177 1362 1376 2881 2947 3034", "to_the_nearest_spectators_Å": ["Si5–N(l) 3.68", "H2–N(l) 3.91", "Si5–N(l) 4.14"], "structure_Å": "C1 0.00 0.00 2.16; H2 -0.80 -0.71 2.42; H3 -0.54 0.97 2.09; H4 0.73 0.09 2.97; Si5 0.94 -1.59 0.91; Si(s) 0.71 0.72 0.16; Co(s) -0.16 -0.95 -1.23; Si(s) 1.79 -2.28 -1.33; Co(s) 0.24 -3.50 -0.36; Co(s) 2.49 -0.41 -0.43; N(l) -1.78 -3.94 0.17; N(l) -4.16 -1.16 0.47; N(l) 2.65 -5.35 0.60"}}, "doubts": ["Some of these results are doubtful; see the notes after them."], "notes_on_the_results": {"doubts": ["SiCH3*, with the layer, moves an atom of the slab by about 1.7 Å, so it doesn't simply lie on the face as that was cut.", "CH3*, with the layer, moves an atom of the slab by about 1.94 Å, so it doesn't simply lie on the face as that was cut.", "CH3* has a moment, but r²SCAN+rVV10 would make the whole slab a magnet. So that method ran without spin, and its energy includes rev-vdW-DF2's change with spin, of -0.05 eV.", "CH3* has a moment in RPBE that differs from rev-vdW-DF2's by over 2 μB, so that energy may include the slab's own magnetism.", "Si*, with the layer, moves an atom of the slab by about 1.43 Å, so it doesn't simply lie on the face as that was cut.", "Si* has a moment, but r²SCAN+rVV10 would make the whole slab a magnet. So that method ran without spin, and its energy includes rev-vdW-DF2's change with spin, of -0.05 eV.", "The top, with the layer, moves an atom of the slab by about 1.67 Å, so it doesn't simply lie on the face as that was cut.", "The top is taken against the reactant's rearranged layer too.", "The layer alone has a moment, but r²SCAN+rVV10 would make the whole slab a magnet. So that method ran without spin, and its energy includes rev-vdW-DF2's change with spin, of -0.05 eV."]}, "run_times": ["a search for a fragment's layers with the learned potential PET-MAD (114 atoms): 4,236 s on 16 vCPUs (AMD EPYC).", "anneals by molecular dynamics, and relaxations with a learned potential, and not DFT (104 atoms): 116 s on one shared H100.", "relaxations with a learned potential, and not DFT (104 atoms): 2 s on one shared H100.", "rev-vdW-DF2 relaxation of a slab in our DFT code, 3 runs (104 atoms): 71 to 88 s each on 16 vCPUs (AMD EPYC).", "rev-vdW-DF2 single point on a slab in our DFT code, with a search for lower electronic states, 7 runs (104 to 109 atoms): 48 to 2,982 s each on 16 vCPUs (AMD EPYC, Intel Xeon).", "a search for a fragment's poses with the learned potential PET-MAD (101 atoms): 264 s on 16 vCPUs (AMD EPYC).", "a search for a step's saddles with the learned potential PET-MAD, 2 runs (101 to 109 atoms): 1,609 to 2,564 s each on 16 vCPUs (AMD EPYC, Intel Xeon).", "a search for a fragment's poses among spectators with the learned potential PET-MAD (109 atoms): 773 s on 16 vCPUs (AMD EPYC).", "rev-vdW-DF2 search for a saddle and its ends in our DFT code, with the learned potential PET-MAD choosing the steps (109 atoms): 1,125 s on 16 vCPUs (AMD EPYC).", "r²SCAN+rVV10 single point on a slab in our DFT code, with a search for lower electronic states, 3 runs (104 to 109 atoms): 164 to 514 s each on 16 vCPUs (AMD EPYC, Intel Xeon).", "optB88-vdW single point on a slab in our DFT code, with a search for lower electronic states (104 atoms): 798 s on 32 vCPUs (Intel Xeon).", "RPBE single point on a slab in our DFT code, with a search for lower electronic states (104 atoms): 512 s on 32 vCPUs (AMD EPYC).", "optB88-vdW single point on a slab in our DFT code, with a search for lower electronic states, 2 runs (104 to 109 atoms): 46 to 165 s each on 16 vCPUs (AMD EPYC, Intel Xeon).", "RPBE single point on a slab in our DFT code, with a search for lower electronic states, 2 runs (104 to 109 atoms): 37 to 76 s each on 16 vCPUs (AMD EPYC, Intel Xeon).", "rev-vdW-DF2 force constants of an adsorbate by finite differences in our DFT code (109 atoms): 736 s on 16 vCPUs (AMD EPYC)."]}